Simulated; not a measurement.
{"formula": "NbVO5", "space_group": "Pnma", "property": "thermal expansion", "method": {"name": "harmonic phonons by finite displacements in r²SCAN", "program": "Our DFT code for the forces and phonopy 4.13 for the interpolation, with our own scripts for the force constants and sums", "known_error": "In our tests of r²SCAN, 11 of 136 crystals with a measured structure had an imaginary mode, and in 7 crystals whose lowest mode was at 20i to 73i cm⁻¹, VASP's lay within 9 cm⁻¹ of it."}, "notes": ["The remaining notes are on the crystal's structure and ground state.", "In our tests on thirteen oxides of pentavalent V, the gap in r²SCAN was from 13% narrower than the measured one to 30% wider, and more often wider."], "caution": "Some of these results are doubtful; see the notes after them.", "structure": {"cell": {"a": 11.901, "b": 5.557, "c": 6.983}, "sites": [["Nb", "4c", 0.0588, 0.25, 0.1564], ["V", "4c", 0.346, 0.25, 0.9704], ["O", "4a", 0, 0, 0], ["O", "4c", 0.2045, 0.25, 0.0285], ["O", "4c", 0.4235, 0.25, 0.1773], ["O", "8d", 0.1237, 0.5012, 0.3425]], "relaxed_in": "r²SCAN", "starting_structure": "a calculated one from the Materials Cloud three-dimensional crystals database, as copied in the data set Massive Atomic Diversity"}, "values": {"mean_linear_expansion_at_300_K_1e-6_per_K": null}, "ground_state": {"method": "r²SCAN", "program": "our DFT code", "energy_above_hull_meV_per_atom": 0, "magnetic_order": "none"}, "notes_on_the_results": {"notes": ["No expansion was calculated, since the quasi-harmonic approximation needs every phonon to be real.", "There are imaginary modes at 4 of the 8 wavevectors that were calculated. The lowest calculated mode is 38i cm⁻¹ at Γ. It has 53% of its kinetic energy on O and 41% on Nb. O moves furthest. So the crystal would distort at 0 K, unless zero-point motion prevents it. Heat can make such a structure stable, which harmonic phonons can't show."]}, "run_times": {"this_property": ["Our DFT code, r²SCAN single point (28 atoms, 64 k-points): 29 s on 4 vCPUs (AMD EPYC).", "Our DFT code, r²SCAN single point, 112 runs: from 18 s (28 atoms, 64 k-points) to 51 s (56 atoms, 32 k-points) on 16 vCPUs (AMD EPYC), summing to 71 min.", "Our DFT code, r²SCAN DFPT permittivity and Born charges with their ground state (28 atoms, 36 k-points, further k-points of its own for the field's response): 4.5 min on 4 vCPUs (AMD EPYC 7R43).", "phonopy, phonon spectrum and thermal properties from given force constants (28 atoms): 13 s on 4 vCPUs (Intel Xeon).", "phonopy, phonon density of states from given force constants (28 atoms): 2 s on 4 vCPUs (Intel Xeon).", "Together these used 19 vCPU-hours."]}}